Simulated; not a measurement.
{"formula": "Ba2Mg2As3", "space_group": "C2/m", "property": "refractive index and optical absorption", "method": {"name": "r²SCAN+rVV10 by independent particles, moved to HSE06's gap, without excitons, local fields, phonons or spin–orbit coupling", "program": "dft", "known_error": "In our tests on 54 crystals with direct gaps over 1.2 eV, it missed the refractive index measured below the gap by 3% on average, while Abbe numbers were about a quarter too high, and absorption near the edge was often only half the measured."}, "notes": ["Local fields, which are strong in a molecule or a molecular ion, would lower the index most along its bonds, and can halve the birefringence.", "Coordinates of k are in the reciprocal axes of the conventional cell."], "caution": "Some of these results are doubtful; see the notes after them.", "structure": {"cell": {"a": 17.202, "b": 4.517, "c": 12.689, "beta": 126.27}, "sites": [["Ba", "4i", 0.113, 0, 0.4607], ["Ba", "4i", 0.2294, 0, 0.8311], ["Mg", "4i", 0.0856, 0, 0.1509], ["Mg", "4i", 0.4642, 0, 0.1825], ["As", "4i", 0.109, 0, 0.9583], ["As", "4i", 0.3507, 0, 0.7058], ["As", "4i", 0.4325, 0, 0.3802]], "relaxed_in": "r²SCAN+rVV10", "starting_structure": "a calculated one, made by putting other elements into a structure from the Materials Project or the Crystallography Open Database and relaxing it with the learned potential PET-OMat"}, "values": {"refractive_index_at_long_wavelengths": 2.94, "electronic_permittivity": 8.63, "refractive_index_at_589_nm": 3.31, "refractive_index_at_589_nm_by_polarisation": {"along b": 3.11, "at 24° from c": 3.38, "at 12° from a": 3.42}, "birefringence_at_long_wavelengths": 0.146, "birefringence_at_589_nm": 0.312, "abbe_number": null, "onset_of_direct_absorption_at_1_per_μm_eV": 1.06, "onset_above_band_gap_eV": 0.17, "onset_of_direct_absorption_at_10_per_μm_eV": 2.04, "direct_absorption_at_589_nm_per_μm": 12, "efficiency_of_an_ideal_solar_cell_0.5_μm_thick_by_direct_absorption_percent": 22.9}, "ground_state": {"method": "r²SCAN+rVV10", "program": "dft", "energy_above_hull_meV_per_atom": 8, "magnetic_order": "none"}, "notes_on_the_results": {"notes": ["Every transition is moved up by 0.32 eV, which makes the least direct gap 0.95 eV, as in HSE06. The band gap in HSE06 is 0.89 eV, and without phonons nothing is absorbed between the two.", "The transition across r²SCAN+rVV10's least direct gap, at a point near k = (0.57, 0, 0.02), is weak: its Kane energy 2|p|²/m is 0.03 eV, as a mean over polarisations. The first transition at that point whose mean Kane energy is 1 eV or more lies 1.54 eV higher.", "Some polarisation reaches 1 per μm at 0.99 eV, and each has done so by 1.49 eV. But they don't all reach it at once until 1.71 eV.", "Up to 8 eV, the mean ε₂, smoothed, has peaks of 0.67 at 1.2 eV and 13 at 4.3 eV.", "Light of 589 nm lies above the direct gap, so the index there is the real part of a complex one, which we haven't tested and which can change fast with the wavelength. The mean index rises by 0.2388 from 656 to 486 nm, for an Abbe number of 9.6, which doesn't count, since the crystal absorbs at or near those wavelengths.", "Sunlight (AM1.5G) offers 52.1 mA/cm² above the band gap of 0.89 eV, of which a film 500 nm thick on a mirror, with no reflection at its front, absorbs 41.4 by direct transitions. With only the radiative loss of a perfect absorber with that gap, a film's efficiency would be 22.9%.", "The onsets share the error of HSE06's gap. In our tests on 27 semiconductors to which it gave under 1 eV, HSE06 missed the measured gap by 0.2 eV on average.", "The remaining notes are on the crystal's structure and ground state.", "At its size, the gap in r²SCAN+rVV10 is typically 20 to 40% too narrow, by our tests, and can be under half the real one."]}, "run_times": {"this_property": ["HSE06 single point with band energies (14 atoms, 48 k-points, bands at 6 k-points): 41 s on 32 vCPUs (AMD EPYC).", "r²SCAN+rVV10 single point with independent-particle optics, 2 runs (14 atoms, 96 k-points): 26 s (1 k-point for the optics, 42 empty bands) and 15 min (91 empty bands) on 16 vCPUs (AMD EPYC).", "Together these used 4.4 vCPU-hours."]}}